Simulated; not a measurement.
{"subject": "A step of wet etching: the Si–O bond of Si(CH₂CH₂CF₃)(CH₃)₂–OSiH₃, attacked in water by HF₂⁻, with 3 further water molecules", "context": "The cluster is a free molecule that stands for one site of a silylated oxide or low-k film, with no lattice to hold it. The etchant is met in buffered and dilute HF. Clusters and etchants are crossed systematically, so this needn't be a workable etch, and one step's rate isn't a film's etch rate.", "cluster_smiles": "C[Si:1](C)(CCC(F)(F)F)[O:2][SiH3]", "etchant_smiles": "[F-:3].F", "numbered_atoms": "1 is the centre, 2 leaves it, and 3 or an atom like it attacks. Protons on N, O, S and halogens are free to move, so the names are of the starting forms.", "total_charge": -1, "method": {"search": "A learned potential (OrbMol-v2), with a correction for the solvent that we fitted to DFT, searched at random for the complexes, intermediates and saddles, with protons passing directly or by way of the other molecules. It kept only paths on which the named etchant breaks the named bond, though a water may bind the centre too, and which leave the cluster's other bonds whole. So an attack by another of the molecules, on another bond or on a capping group may be faster. Most of that search ran on a quicker network that we taught to copy the potential, which then refined the lowest. All structures are closed shells, so no path by way of radicals, or of the solid's own electrons and holes, was searched.", "structures_and_vibrations": "B3LYP-D4 in PySCF, in a C-PCM continuum of water with SMD's radii (but at least 2 Å for metals), then converged the lowest candidates, followed each saddle downhill to both its ends by relaxations in short steps, and gave the vibrations, by differences of its forces. Its basis is def2-SVP on H to F, and def2-TZVP on heavier atoms without the main groups' f functions, with diffuse functions on N, chalcogens and halogens. Every structure, vibration and energy here is from DFT or beyond. ", "energies": "Final energies are single points by PySCF, in the def2-TZVPD basis with density fitting, in SMD's continuum of water at 25 °C, with SMD18's radii for Br and I and at least 2 Å for each metal. Elements past Kr have def2's scalar-relativistic core potentials, and there is no other relativity, no spin–orbit coupling and no counterpoise correction. The second continuum is C-PCM, with 1.2 times the van der Waals radii (1.32 Å for H, and at least 2.4 Å for metals) and no surface tensions. The values in a vacuum are on the same structures. There most ions with two or more negative charges don't bind their last electrons, which only the basis holds in. CCSD(T) is a composite estimate of its basis limit in a vacuum, with ωB97M-V's solvation energy added: Hartree–Fock in quadruple zeta, MP2's correlation extrapolated from triple and quadruple zeta (both by PySCF), and Psi4's DLPNO-CCSD(T) less its local MP2 in triple zeta, with its normal cut-offs, but for a tight one on pairs and looser ones on triples. The bases are jun-cc-pV(n+d)Z for H, B to F and Al to Cl, cc-pwCVnZ for the d block, and aug-cc-pwCVnZ less its highest diffuse shell for the heavier p block, with core potentials from Cu on. The d block's outer cores and the heavier p block's d shells are correlated, and other cores are frozen. On 14 small reactions of ours, the local approximation was 0.014 eV (0.6% of their mean size) from canonical CCSD(T) on average, and at most 0.04 eV (3%), and bound every complex a little too weakly.", "charges_and_bond_orders": "Charges, Wiberg's bond orders (both in intrinsic atomic orbitals) and frontier levels are ωB97M-V's in SMD. Atoms are numbered by their lines in that point's own structure, and angles are in degrees.", "free_energies": "A free energy adds to each method's energy the zero-point and thermal terms of a rigid rotor and harmonic oscillator, with Grimme's free-rotor entropy for soft modes, at 1 mol/L. Each state is the lowest arrangement that was found for it, with no symmetry number or entropy of conformers, so values are for one bond. Changes of conformer and of hydrogen bonds, the moves of protons away from an intermediate's centre or within the reactants' and products' complexes, and a metal's uptake of water are all taken to be fast.", "barriers_and_rates": "The barrier is the largest rise in free energy along the path, from the separate reactants, their complex, or any intermediate that is reached before that rise's top. B3LYP-D4, with estimated thermal terms, judges which minima off the path are so reached. But where such a minimum seemed deep enough to raise the barrier, and its way in lay within about 30 kJ/mol of that top, ωB97M-V at 25 °C settles it for all methods. Every method's barrier is along the path that is lowest by ωB97M-V, which needn't be its own lowest. Rates are Eyring's, with no tunnelling or recrossing. The continuum is that of pure water at 25 °C at every temperature, which is a rough stand-in for a hot or concentrated bath, and its own entropy is counted in the energy. Bringing molecules together costs a gas's entropy here, so a barrier from the separate reactants probably grows too fast with temperature, by roughly 15 kJ/mol in 100 K, and these rates give no reliable activation energy."}, "known_errors": "These calculations missed their check against measurements, in every method. On 31 measured rates of molecules in water, ωB97M-V's barriers are 13 kJ/mol (17%) off on average, which is over a hundredfold in rate. It orders 49 of 53 clearly different pairs of molecules' rates rightly, but its differences are about as far off as the measured ones are large. Against 19 etch rates of Si, Ge and their compounds, each taken as one site's barrier, it's 27 kJ/mol (30%) off, and orders only 16 of 21 clear pairs rightly, so it doesn't predict selectivities. Its 22 activation energies are 30 kJ/mol (51%) too low on average. No molecule tested an oxidation, fluoride's attack on Si, or any bond of Si or Ge but Si–O, and nothing tested HfO₂, ZrO₂, a low-k film or any III–V compound but AlN. For Si–O bonds, ωB97M-V's barriers are 13 kJ/mol (19%) too high on average for four methylsiloxanes with H₃O⁺ and OH⁻, but 30 (30%) too low against six etch rates of silica. In our own tests, three new searches in place of the one, with an earlier and less thorough way of following them up, moved 102 barriers by 4 kJ/mol (6%) on average, 13 of them by over 10, and by at most 26. Converging and vibrating the structures again in a triple-zeta basis on every atom moved 21 smaller cases' barriers by 1.2 kJ/mol (1.4%) on average, and by at most 4. The forces leave out the grid's response. Adding it, on a finer grid, moved 34 structures' free energies by 0.3 kJ/mol on average (0.4% of a typical barrier), and by at most 3.", "separate_reactants": {"about": "The zero of every level is the cluster alone at 1 mol/L, and the etchant together with its waters at 1 mol/L, each in the continuum. The etchant's waters are arranged as in a further search, for forms with fewer hydrogen bonds, whose softer vibrations lower the free energy. ", "cluster": {"centre": "Si2", "centre's_charge": 1.59, "centre's_neighbours": [{"atoms": "Si2–O10", "group": "O(Si), which leaves", "length_ang": 1.668, "bond_order": 0.71, "charge": -1.0, "hydrogen_bonds_accepted": 0}, {"atoms": "Si2–C1", "group": "CH₃", "length_ang": 1.86, "bond_order": 0.84, "charge": -0.91, "angle_from_the_leaving_atom": 107}, {"atoms": "Si2–C3", "group": "CH₃", "length_ang": 1.861, "bond_order": 0.84, "charge": -0.91, "angle_from_the_leaving_atom": 109}, {"atoms": "Si2–C4", "group": "CH₂(C)", "length_ang": 1.877, "bond_order": 0.78, "charge": -0.72, "angle_from_the_leaving_atom": 108}], "highest_filled_eV": -10.181, "lowest_empty_eV": 0.94}, "etchant_with_its_waters": {"molecules": "HF₂⁻ + 3 H₂O", "highest_filled_eV": -11.33, "imaginary_modes_counted_as_real_per_cm": ["52i"]}}, "mechanism": "associative: the centre takes a new group, and the bond breaks afterwards", "lowest_path_found": [{"point": "the reactants' complex", "molecules": "Si₂C₅H₁₃OF₃ + HF₂⁻ + 3 H₂O", "free_energy_at_25_C_kJ_per_mol": {"ωB97M-V": 45.0, "PBE0-D3(BJ)": 42.1, "r²SCAN-D4": 39.4, "LC-ωPBE-D3(BJ)": 47.4, "ωB97M-V in C-PCM": 46.2}, "energy_without_thermal_terms_by_ωB97M-V_kJ_per_mol": -30.8, "centre": "Si2", "centre's_charge": 1.58, "centre's_neighbours": [{"atoms": "Si2–O10", "group": "O(Si), which leaves", "length_ang": 1.681, "bond_order": 0.69, "charge": -0.99, "hydrogen_bonds_accepted": 1}, {"atoms": "Si2–C1", "group": "CH₃", "length_ang": 1.857, "bond_order": 0.85, "charge": -0.9, "angle_from_the_leaving_atom": 107}, {"atoms": "Si2–C3", "group": "CH₃", "length_ang": 1.86, "bond_order": 0.85, "charge": -0.91, "angle_from_the_leaving_atom": 109}, {"atoms": "Si2–C4", "group": "CH₂(C)", "length_ang": 1.874, "bond_order": 0.79, "charge": -0.71, "angle_from_the_leaving_atom": 107}]}, {"point": "saddle 1", "what": "Between the two ends of its descents, Si2–F12 forms, H31 moves from F12 to O14 and H32 moves from O14 to F13.", "unstable_mode_per_cm": "93i", "that_mode_mostly_changes": ["Si2–F12"], "free_energy_at_25_C_kJ_per_mol": {"ωB97M-V": 94.2, "PBE0-D3(BJ)": 99.8, "r²SCAN-D4": 90.6, "LC-ωPBE-D3(BJ)": 102.8, "ωB97M-V in C-PCM": 94.3}, "energy_without_thermal_terms_by_ωB97M-V_kJ_per_mol": 18.1, "centre": "Si2", "centre's_charge": 1.53, "centre's_neighbours": [{"atoms": "Si2–O10", "group": "O(Si), which leaves", "length_ang": 1.785, "bond_order": 0.54, "charge": -1.01, "hydrogen_bonds_accepted": 1}, {"atoms": "Si2–C1", "group": "CH₃", "length_ang": 1.879, "bond_order": 0.84, "charge": -0.88, "angle_from_the_leaving_atom": 96}, {"atoms": "Si2–C3", "group": "CH₃", "length_ang": 1.879, "bond_order": 0.84, "charge": -0.87, "angle_from_the_leaving_atom": 98}, {"atoms": "Si2–C4", "group": "CH₂(C)", "length_ang": 1.894, "bond_order": 0.79, "charge": -0.68, "angle_from_the_leaving_atom": 97}, {"atoms": "Si2–F12", "group": "F", "length_ang": 2.17, "bond_order": 0.21, "charge": -0.68, "hydrogen_bonds_accepted": 1, "angle_from_the_leaving_atom": 178}], "other_changing_bonds": [{"atoms": "F12–H31", "length_ang": 1.415, "bond_order": 0.21}, {"atoms": "F13–H32", "length_ang": 1.053, "bond_order": 0.5}, {"atoms": "O14–H31", "length_ang": 1.039, "bond_order": 0.64}, {"atoms": "O14–H32", "length_ang": 1.328, "bond_order": 0.32}]}, {"point": "intermediate 1", "what": "an adduct", "molecules": "Si₂C₅H₁₃OF₄⁻ + HF + 3 H₂O", "free_energy_at_25_C_kJ_per_mol": {"ωB97M-V": 84.1, "PBE0-D3(BJ)": 95.0, "r²SCAN-D4": 84.3, "LC-ωPBE-D3(BJ)": 96.9, "ωB97M-V in C-PCM": 87.5}, "energy_without_thermal_terms_by_ωB97M-V_kJ_per_mol": 2.4, "centre": "Si2", "centre's_charge": 1.54, "centre's_neighbours": [{"atoms": "Si2–O10", "group": "O(Si), which leaves", "length_ang": 1.917, "bond_order": 0.41, "charge": -0.97, "hydrogen_bonds_accepted": 1}, {"atoms": "Si2–C1", "group": "CH₃", "length_ang": 1.883, "bond_order": 0.83, "charge": -0.88, "angle_from_the_leaving_atom": 89}, {"atoms": "Si2–C3", "group": "CH₃", "length_ang": 1.881, "bond_order": 0.84, "charge": -0.88, "angle_from_the_leaving_atom": 92}, {"atoms": "Si2–C4", "group": "CH₂(C)", "length_ang": 1.897, "bond_order": 0.79, "charge": -0.68, "angle_from_the_leaving_atom": 91}, {"atoms": "Si2–F12", "group": "F", "length_ang": 1.899, "bond_order": 0.35, "charge": -0.63, "hydrogen_bonds_accepted": 2, "angle_from_the_leaving_atom": 178}]}, {"point": "saddle 2", "what": "Between the two ends of its descents, Si2–O10 breaks and H30 moves from F13 to O10.", "unstable_mode_per_cm": "108i", "that_mode_mostly_changes": ["Si2–O10", "F13–H30"], "free_energy_at_25_C_kJ_per_mol": {"ωB97M-V": 89.0, "PBE0-D3(BJ)": 98.3, "r²SCAN-D4": 88.6, "LC-ωPBE-D3(BJ)": 100.0, "ωB97M-V in C-PCM": 93.6}, "energy_without_thermal_terms_by_ωB97M-V_kJ_per_mol": 14.1, "centre": "Si2", "centre's_charge": 1.56, "centre's_neighbours": [{"atoms": "Si2–O10", "group": "OH(Si), which leaves", "length_ang": 2.336, "bond_order": 0.19, "charge": -0.95, "hydrogen_bonds_accepted": 0}, {"atoms": "Si2–C1", "group": "CH₃", "length_ang": 1.869, "bond_order": 0.86, "charge": -0.88, "angle_from_the_leaving_atom": 83}, {"atoms": "Si2–C3", "group": "CH₃", "length_ang": 1.872, "bond_order": 0.85, "charge": -0.89, "angle_from_the_leaving_atom": 84}, {"atoms": "Si2–C4", "group": "CH₂(C)", "length_ang": 1.884, "bond_order": 0.81, "charge": -0.69, "angle_from_the_leaving_atom": 83}, {"atoms": "Si2–F12", "group": "F", "length_ang": 1.751, "bond_order": 0.47, "charge": -0.6, "hydrogen_bonds_accepted": 2, "angle_from_the_leaving_atom": 179}], "other_changing_bonds": [{"atoms": "O10–H30", "length_ang": 1.154, "bond_order": 0.48}, {"atoms": "F13–H30", "length_ang": 1.198, "bond_order": 0.35}]}, {"point": "the products' complex", "molecules": "SiC₅H₁₀F₄ + SiH₄O + F⁻ + 3 H₂O", "free_energy_at_25_C_kJ_per_mol": {"ωB97M-V": 37.9, "PBE0-D3(BJ)": 40.5, "r²SCAN-D4": 31.9, "LC-ωPBE-D3(BJ)": 48.3, "ωB97M-V in C-PCM": 45.3}, "energy_without_thermal_terms_by_ωB97M-V_kJ_per_mol": -38.8, "centre": "Si2", "centre's_charge": 1.65, "centre's_neighbours": [{"atoms": "Si2–O10", "group": "OH(Si), which leaves", "length_ang": 5.649, "bond_order": 0, "charge": -0.96, "hydrogen_bonds_accepted": 0}, {"atoms": "Si2–C1", "group": "CH₃", "length_ang": 1.853, "bond_order": 0.85, "charge": -0.92}, {"atoms": "Si2–C3", "group": "CH₃", "length_ang": 1.853, "bond_order": 0.86, "charge": -0.91}, {"atoms": "Si2–C4", "group": "CH₂(C)", "length_ang": 1.868, "bond_order": 0.8, "charge": -0.72}, {"atoms": "Si2–F12", "group": "F", "length_ang": 1.659, "bond_order": 0.59, "charge": -0.58, "hydrogen_bonds_accepted": 1}]}], "barrier": {"at_25_C_kJ_per_mol": {"ωB97M-V": 94.2, "PBE0-D3(BJ)": 99.8, "r²SCAN-D4": 90.6, "LC-ωPBE-D3(BJ)": 102.8, "ωB97M-V in C-PCM": 94.3}, "range_over_the_methods_kJ_per_mol": 12.2, "that_range_as_percent_of_ωB97M-V's_barrier": 13, "by_ωB97M-V_it_runs": "from the separate reactants to saddle 1", "its_parts_by_ωB97M-V_kJ_per_mol": {"energy_in_a_vacuum": -33.8, "the_continuum": 51.9, "zero_point_energy": 9.9, "thermal_enthalpy": -5.9, "minus_T_times_entropy": 72.1}, "the_same_rise_by_the_structures'_B3LYP-D4_kJ_per_mol": 107.0}, "rates": [{"celsius": 25, "barrier_by_ωB97M-V_kJ_per_mol": 94.2, "log10_of_the_rate_per_second_with_1_mol_per_L_of_etchant": {"ωB97M-V": -3.7, "PBE0-D3(BJ)": -4.7, "r²SCAN-D4": -3.1, "LC-ωPBE-D3(BJ)": -5.2, "ωB97M-V in C-PCM": -3.7}, "log10_of_the_dilute_rate_constant_from_the_separate_reactants_by_ωB97M-V_L_per_mol_s": -3.7}, {"celsius": 80, "barrier_by_ωB97M-V_kJ_per_mol": 107.0, "log10_of_the_rate_per_second_with_1_mol_per_L_of_etchant": {"ωB97M-V": -3.0, "PBE0-D3(BJ)": -3.8, "r²SCAN-D4": -2.4, "LC-ωPBE-D3(BJ)": -4.2, "ωB97M-V in C-PCM": -3.0}}], "another_path": {"mechanism": "direct: no adduct of the new group was found to lie on the path", "points": ["the reactants' complex", {"point": "saddle 3", "what": "Between the two ends of its descents, Si2–F12 forms, Si2–O10 breaks and H30 moves from F13 to O10.", "unstable_mode_per_cm": "120i", "that_mode_mostly_changes": ["Si2–F12"], "free_energy_at_25_C_kJ_per_mol": {"ωB97M-V": 98.7, "PBE0-D3(BJ)": 109.4, "r²SCAN-D4": 100.6, "LC-ωPBE-D3(BJ)": 109.0, "ωB97M-V in C-PCM": 107.5}, "energy_without_thermal_terms_by_ωB97M-V_kJ_per_mol": 21.2, "centre": "Si2", "centre's_charge": 1.52, "centre's_neighbours": [{"atoms": "Si2–O10", "group": "O(Si), which leaves", "length_ang": 1.79, "bond_order": 0.53, "charge": -0.97, "hydrogen_bonds_accepted": 1}, {"atoms": "Si2–C1", "group": "CH₃", "length_ang": 1.869, "bond_order": 0.86, "charge": -0.87, "angle_from_the_leaving_atom": 96}, {"atoms": "Si2–C3", "group": "CH₃", "length_ang": 1.868, "bond_order": 0.86, "charge": -0.89, "angle_from_the_leaving_atom": 100}, {"atoms": "Si2–C4", "group": "CH₂(C)", "length_ang": 1.889, "bond_order": 0.81, "charge": -0.68, "angle_from_the_leaving_atom": 95}, {"atoms": "Si2–F12", "group": "F", "length_ang": 2.357, "bond_order": 0.16, "charge": -0.7, "hydrogen_bonds_accepted": 2, "angle_from_the_leaving_atom": 174}], "other_changing_bonds": [{"atoms": "O10–H30", "length_ang": 1.454, "bond_order": 0.22}, {"atoms": "F13–H30", "length_ang": 1.001, "bond_order": 0.58}], "other_imaginary_modes_counted_as_real_per_cm": ["6i"]}, "the products' complex"], "barrier_at_25_C_kJ_per_mol": {"ωB97M-V": 98.7, "PBE0-D3(BJ)": 109.4, "r²SCAN-D4": 100.6, "LC-ωPBE-D3(BJ)": 109.0, "ωB97M-V in C-PCM": 107.5}}, "net_reaction": {"about": "That bond's reaction with the neutral reagent, between separate molecules in the continuum with no explicit water, each at 1 mol/L but for water, which is pure. Against eight measured equilibria, ωB97M-V's net reactions are 28 kJ/mol (109%) too favourable for the four in which HF replaces a borate's OH, and 6 (47%) off on average for the rest. Against the NBS tables (Wagman et al., J. Phys. Chem. Ref. Data 11, Suppl. 2, 1982), ωB97M-V in SMD hydrates a lone HF 14 kJ/mol (43%) too weakly, and a water 4 kJ/mol (16%) too strongly, which by itself makes the side with HF too high.", "smiles": "C[Si](C)(CCC(F)(F)F)O[SiH3] + F >> C[Si](C)(F)CCC(F)(F)F + O[SiH3]", "free_energy_at_25_C_kJ_per_mol": {"ωB97M-V": -33.1, "PBE0-D3(BJ)": -30.4, "r²SCAN-D4": -35.8, "LC-ωPBE-D3(BJ)": -29.3, "CCSD(T)": -30.6, "ωB97M-V in C-PCM": -29.6}, "energy_without_thermal_terms_by_ωB97M-V_kJ_per_mol": -28.2}, "starts_in_the_search": 8389, "series": ["Si(CH₃)₂R–OSiH₃, in which what changes is the group R on the centre", "Si(CH₂CH₂CF₃)(CH₃)₂–OSiH₃ with each etchant"], "structures_ang": {"the separate cluster": ["C 1.300 1.861 0.999", "Si 1.043 0.350 -0.054", "C 2.277 0.244 -1.443", "C -0.697 0.297 -0.756", "C -1.802 0.377 0.301", "C -3.194 0.313 -0.276", "F -3.443 -0.852 -0.925", "F -4.148 0.423 0.682", "F -3.440 1.302 -1.170", "O 1.231 -0.974 0.943", "Si 1.096 -2.605 1.020", "H 1.155 2.775 0.399", "H 2.322 1.883 1.412", "H 0.588 1.888 1.839", "H 3.309 0.241 -1.055", "H 2.130 -0.675 -2.035", "H 2.170 1.107 -2.121", "H -0.795 -0.633 -1.342", "H -0.792 1.131 -1.472", "H -1.748 1.317 0.871", "H -1.731 -0.449 1.026", "H 2.011 -3.254 0.046", "H -0.296 -3.029 0.720", "H 1.455 -3.039 2.391"], "the reactants' complex": ["C 2.082 1.754 0.365", "Si 0.695 1.739 -0.871", "C 0.793 3.158 -2.070", "C 0.613 0.120 -1.812", "C 0.531 -1.123 -0.920", "C 0.363 -2.406 -1.693", "F -0.789 -2.443 -2.407", "F 1.363 -2.622 -2.584", "F 0.339 -3.491 -0.881", "O -0.734 1.869 0.005", "Si -2.314 2.239 -0.298", "F 0.316 -3.760 2.590", "F -1.817 -3.841 1.774", "O -2.708 -1.307 1.278", "O 1.362 -1.340 2.714", "O -0.782 0.376 2.445", "H 3.050 1.643 -0.152", "H 1.985 0.930 1.088", "H 2.098 2.703 0.924", "H 1.725 3.098 -2.656", "H 0.783 4.125 -1.540", "H -0.053 3.145 -2.777", "H -0.267 0.172 -2.476", "H 1.499 0.064 -2.467", "H -0.319 -1.071 -0.224", "H 1.442 -1.243 -0.315", "H -2.867 1.339 -1.340", "H -2.429 3.643 -0.763", "H -3.067 2.068 0.965", "H -2.043 -0.730 1.716", "H -2.394 -2.221 1.448", "H -0.773 -3.806 2.171", "H 0.992 -2.256 2.644", "H 1.948 -1.246 1.948", "H -0.633 0.927 1.653", "H 0.012 -0.207 2.514"], "saddle 1": ["C 1.026 1.123 0.558", "Si -0.292 -0.103 0.019", "C -1.515 0.311 -1.346", "C -0.820 -1.426 1.266", "C 0.272 -1.710 2.303", "C -0.092 -2.786 3.292", "F -1.214 -2.497 3.999", "F -0.316 -3.990 2.707", "F 0.887 -2.990 4.210", "O 0.806 -1.134 -0.938", "Si 0.761 -2.671 -1.487", "F -1.589 1.199 1.174", "F -0.133 4.236 -1.114", "O -1.626 3.590 0.624", "O 0.587 2.664 -3.289", "O 2.226 0.510 -2.602", "H 0.956 2.043 -0.043", "H 2.037 0.709 0.426", "H 0.900 1.408 1.612", "H -1.569 1.399 -1.503", "H -1.243 -0.162 -2.302", "H -2.526 -0.027 -1.068", "H -1.058 -2.353 0.716", "H -1.744 -1.112 1.770", "H 1.212 -2.033 1.829", "H 0.501 -0.812 2.898", "H -0.586 -3.035 -2.007", "H 1.111 -3.645 -0.418", "H 1.744 -2.815 -2.591", "H -2.537 3.806 0.372", "H -1.614 2.574 0.841", "H -0.799 3.931 -0.358", "H 1.154 1.918 -2.988", "H 0.344 3.152 -2.478", "H 2.998 0.820 -2.107", "H 1.750 -0.090 -1.976"], "intermediate 1": ["C 0.725 -0.861 -2.070", "Si 0.572 -1.017 -0.200", "C 1.819 -1.992 0.817", "C -0.802 -0.116 0.749", "C -1.382 1.085 -0.004", "C -2.408 1.859 0.780", "F -1.925 2.351 1.948", "F -3.497 1.119 1.109", "F -2.877 2.930 0.087", "O -0.540 -2.561 -0.441", "Si -0.172 -4.151 -0.595", "F 1.631 0.546 0.000", "F -2.747 -1.989 -1.250", "O 0.591 4.364 0.561", "O 1.580 2.776 -1.589", "O 1.577 2.263 2.037", "H -0.272 -0.691 -2.510", "H 1.099 -1.807 -2.494", "H 1.388 -0.047 -2.395", "H 2.329 -2.748 0.194", "H 2.592 -1.348 1.258", "H 1.312 -2.533 1.633", "H -0.356 0.228 1.696", "H -1.607 -0.817 1.012", "H -0.599 1.806 -0.277", "H -1.880 0.776 -0.936", "H -1.337 -4.849 -1.200", "H 0.116 -4.785 0.718", "H 1.010 -4.365 -1.473", "H -1.817 -2.220 -0.905", "H 0.882 3.642 1.171", "H -0.376 4.318 0.564", "H 1.608 1.931 -1.092", "H 1.216 3.410 -0.935", "H 0.958 1.924 2.701", "H 1.592 1.571 1.331"], "saddle 2": ["C 0.665 -0.669 -2.564", "Si 0.708 -0.476 -0.705", "C 1.768 -1.609 0.341", "C -0.745 0.396 0.119", "C -0.918 0.030 1.596", "C -2.027 0.788 2.279", "F -3.237 0.601 1.695", "F -1.822 2.130 2.293", "F -2.173 0.418 3.577", "O -0.768 -2.286 -0.763", "Si -0.396 -3.877 -0.797", "F 1.800 0.892 -0.659", "F -2.865 -1.662 -1.626", "O 0.012 4.215 0.588", "O 0.971 3.302 -1.915", "O 1.904 2.478 1.607", "H -0.357 -0.524 -2.944", "H 0.985 -1.680 -2.857", "H 1.325 0.062 -3.057", "H 2.221 -2.402 -0.277", "H 2.588 -1.045 0.812", "H 1.186 -2.095 1.137", "H -1.662 0.156 -0.436", "H -0.580 1.480 0.020", "H -1.152 -1.038 1.717", "H -0.008 0.233 2.180", "H -1.549 -4.661 -1.318", "H -0.067 -4.393 0.559", "H 0.777 -4.150 -1.673", "H -1.794 -1.974 -1.188", "H 0.644 3.613 1.050", "H -0.855 3.804 0.722", "H 1.314 2.446 -1.603", "H 0.584 3.696 -1.102", "H 1.595 1.934 2.348", "H 1.930 1.865 0.844"], "the products' complex": ["C -2.785 1.532 -0.300", "Si -1.555 0.912 -1.539", "C -2.077 1.172 -3.298", "C -1.058 -0.863 -1.235", "C -0.472 -1.150 0.152", "C -0.145 -2.607 0.362", "F 0.424 -2.834 1.576", "F 0.724 -3.094 -0.554", "F -1.239 -3.405 0.307", "O 3.327 -1.203 0.361", "Si 3.394 -0.782 -1.225", "F -0.182 1.817 -1.321", "F 2.555 0.477 2.056", "O 0.970 2.384 1.243", "O 0.863 -0.623 3.694", "O -0.913 1.487 3.132", "H -3.009 2.598 -0.465", "H -3.727 0.965 -0.396", "H -2.416 1.408 0.730", "H -2.983 0.581 -3.512", "H -1.287 0.854 -3.998", "H -2.308 2.233 -3.487", "H -0.339 -1.150 -2.020", "H -1.965 -1.471 -1.402", "H -1.167 -0.870 0.958", "H 0.461 -0.593 0.319", "H 4.480 0.202 -1.491", "H 3.672 -2.015 -2.000", "H 2.119 -0.185 -1.699", "H 3.018 -0.515 1.042", "H 0.661 2.162 0.348", "H 1.601 1.656 1.496", "H 0.558 -1.429 3.251", "H 1.541 -0.236 3.070", "H -0.344 1.886 2.436", "H -0.393 0.699 3.407"], "saddle 3": ["C 1.126 -0.151 -2.262", "Si 0.761 -0.455 -0.454", "C 2.092 -1.323 0.529", "C -0.475 0.583 0.526", "C -0.796 -0.050 1.884", "C -1.837 0.707 2.668", "F -2.094 0.124 3.867", "F -3.029 0.789 2.025", "F -1.470 1.984 2.942", "O -0.372 -1.817 -0.714", "Si -0.336 -3.436 -0.393", "F 2.077 1.484 -0.206", "F -2.239 -0.941 -2.044", "O -1.852 1.901 -2.510", "O 0.594 3.191 -1.585", "O 2.277 2.106 2.285", "H 2.025 0.459 -2.413", "H 0.281 0.346 -2.761", "H 1.271 -1.128 -2.752", "H 2.547 -2.124 -0.079", "H 2.889 -0.633 0.834", "H 1.674 -1.790 1.435", "H -1.397 0.649 -0.072", "H -0.106 1.604 0.666", "H -1.180 -1.076 1.778", "H 0.094 -0.100 2.530", "H -1.581 -4.022 -0.945", "H -0.280 -3.683 1.069", "H 0.838 -4.079 -1.032", "H -1.495 -1.329 -1.498", "H -1.975 0.948 -2.335", "H -2.599 2.327 -2.062", "H -0.202 2.694 -1.858", "H 1.146 2.547 -1.068", "H 1.440 1.835 2.688", "H 2.184 1.860 1.319"]}, "run_times": ["search by a learned potential (OrbMol-v2) plus a model of solvation (36 atoms): 945 s on 32 vCPUs (AMD EPYC).", "convergence of saddles, with the descents to their ends, by B3LYP-D4 in C-PCM water, in PySCF, 3 runs (36 atoms): 983 to 2,287 s each on 16 vCPUs (AMD EPYC).", "relaxation of the lowest candidates by B3LYP-D4 in C-PCM water, in PySCF, 3 runs (36 atoms): 682 to 1,030 s each on 16 vCPUs (AMD EPYC).", "vibrations by B3LYP-D4 in C-PCM water, in PySCF, 6 runs (36 atoms): 1,259 to 1,610 s each on 32 vCPUs (AMD EPYC, Intel Xeon).", "search by a learned potential (OrbMol-v2) plus a model of solvation, 3 runs (12 to 24 atoms): 43 to 333 s each on 16 vCPUs (AMD EPYC).", "relaxation of the lowest candidates by B3LYP-D4 in C-PCM water, in PySCF, 2 runs (20 to 24 atoms): 211 to 624 s each on 8 vCPUs (AMD EPYC).", "vibrations by B3LYP-D4 in C-PCM water, in PySCF, 2 runs (20 to 24 atoms): 262 to 483 s each on 16 vCPUs (AMD EPYC).", "relaxation of the lowest candidates by B3LYP-D4 in C-PCM water, in PySCF, 3 runs (2 to 12 atoms): 12 to 105 s each on 4 vCPUs (AMD EPYC).", "vibrations by B3LYP-D4 in C-PCM water, in PySCF, 3 runs (2 to 12 atoms): 7 to 189 s each on 4 vCPUs (AMD EPYC).", "search by a learned potential (OrbMol-v2) plus a model of solvation, 2 runs (2 to 6 atoms): 11 to 18 s each on 4 vCPUs (AMD EPYC).", "def2-TZVPD single points in PySCF, in four functionals in SMD water, and in ωB97M-V also in C-PCM and a vacuum, 6 runs (36 atoms): 1,153 to 1,685 s each on 8 vCPUs (AMD EPYC, Intel Xeon).", "def2-TZVPD single points in PySCF, in four functionals in SMD water, and in ωB97M-V also in C-PCM and a vacuum, 5 runs (2 to 24 atoms): 11 to 743 s each on 4 vCPUs (AMD EPYC, Intel Xeon)."]}